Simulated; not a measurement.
{"formula": "C13H9Cl2N5", "space_group": "P-1", "property": "relaxed structure and formation energy", "method": {"name": "r²SCAN+rVV10", "program": "dft", "known_error": "On molecular and organic crystals with hydrogen in our tests, none with a Hubbard U, it put 14 formation energies 0.1 eV per atom below their measured enthalpies, and made volumes 5% too small, on average. Its competing phases and elements may have used any of our builds. Put on one zero, their energies agreed within 0.13 meV per atom in nine of ten, but about one magnetic run in fifty ended in another state."}, "notes": ["The hull is built from a list of measured and predicted phases of these elements, in the same method. Most of those were relaxed by a learned potential and then loosely by DFT, which in a few left the potential's cell as it was.", "The formation energy leaves out zero-point energy, which matters with so much hydrogen, and in our tests those of compounds rich in N–H bonds lay 0.06 to 0.19 eV per atom below their measured enthalpies.", "The cohesive energy is relative to free atoms, and not to free molecules.", "An organic compound can lie far above the hull and still keep, since its bonds change only over high barriers.", "The groups are judged by their atoms' distances, and leave out bonds to metals.", "A label such as C1 counts that element's sites, in the structure's order.", "The formation energy is relative to graphite, H₂ molecules, N₂ molecules and Cl₂ molecules.", "Our list of phases has no other structure of this formula, so none was compared.", "In a crystal of molecules, the gap in r²SCAN+rVV10 was typically 35 to 45% narrower than by G₀W₀ in our tests."], "structure": {"cell": {"a": 7.117, "b": 9.721, "c": 9.872, "alpha": 80.91, "beta": 69.21, "gamma": 78.13}, "sites": [["C", "2i", 0.0256, 0.3185, 0.122], ["C", "2i", 0.0345, 0.8129, 0.0414], ["C", "2i", 0.0904, 0.2109, 0.0304], ["C", "2i", 0.1228, 0.1188, 0.579], ["C", "2i", 0.1637, 0.5947, 0.8582], ["C", "2i", 0.1861, 0.9836, 0.634], ["C", "2i", 0.2227, 0.7274, 0.0227], ["C", "2i", 0.2212, 0.2291, 0.5765], ["C", "2i", 0.2864, 0.6192, 0.9323], ["C", "2i", 0.3447, 0.9576, 0.6905], ["C", "2i", 0.3801, 0.2039, 0.6325], ["C", "2i", 0.4177, 0.438, 0.6907], ["C", "2i", 0.4388, 0.0685, 0.6922], ["H", "2i", 0.016, 0.1025, 0.888], ["H", "2i", -0.0033, 0.1399, 0.5379], ["H", "2i", 0.1129, 0.8964, 0.6338], ["H", "2i", 0.111, 0.4492, 0.7499], ["H", "2i", 0.1771, 0.334, 0.5296], ["H", "2i", 0.2386, 0.1465, 0.0161], ["H", "2i", 0.3205, 0.7444, 0.0792], ["H", "2i", 0.394, 0.8526, 0.7344], ["H", "2i", 0.4327, 0.5528, 0.9172], ["N", "2i", 0.2223, 0.4824, 0.7715], ["N", "2i", 0.2634, 0.5788, 0.4262], ["N", "2i", 0.3125, 0.6911, 0.4477], ["N", "2i", 0.4248, 0.4952, 0.3416], ["N", "2i", 0.4842, 0.3148, 0.6279], ["Cl", "2i", 0.1808, 0.3491, 0.2116], ["Cl", "2i", 0.3744, 0.9619, 0.2276]], "relaxed_in": "r²SCAN+rVV10", "before_relaxation": {"source": "a measured one from the Crystallography Open Database", "space_group": "P-1", "cell": {"a": 7.323, "b": 9.83, "c": 10.161, "alpha": 81.77, "beta": 71, "gamma": 76.86}, "sites": [["C", "2i", 0.0099, 0.3272, 0.1228], ["C", "2i", 0.0437, 0.8052, 0.036], ["C", "2i", 0.0775, 0.221, 0.0322], ["C", "2i", 0.1368, 0.125, 0.575], ["C", "2i", 0.1782, 0.5918, 0.8551], ["C", "2i", 0.1948, 0.9931, 0.633], ["C", "2i", 0.2313, 0.7264, 0.0142], ["C", "2i", 0.234, 0.2317, 0.5723], ["C", "2i", 0.2987, 0.6199, 0.9244], ["C", "2i", 0.3456, 0.966, 0.6916], ["C", "2i", 0.3853, 0.2054, 0.6309], ["C", "2i", 0.4269, 0.4353, 0.6903], ["C", "2i", 0.4393, 0.0733, 0.6932], ["H", "2i", 0.0009, 0.1239, 0.9031], ["H", "2i", 0.0327, 0.1424, 0.5378], ["H", "2i", 0.1311, 0.9215, 0.6324], ["H", "2i", 0.151, 0.446, 0.763], ["H", "2i", 0.1975, 0.3202, 0.5314], ["H", "2i", 0.2039, 0.1678, 0.0178], ["H", "2i", 0.313, 0.7449, 0.0601], ["H", "2i", 0.3843, 0.8766, 0.7298], ["H", "2i", 0.4252, 0.567, 0.9106], ["N", "2i", 0.2384, 0.4793, 0.7692], ["N", "2i", 0.2681, 0.5848, 0.4244], ["N", "2i", 0.3168, 0.695, 0.4466], ["N", "2i", 0.4235, 0.5002, 0.3398], ["N", "2i", 0.4878, 0.3141, 0.6274], ["Cl", "2i", 0.163, 0.3603, 0.2086], ["Cl", "2i", 0.3793, 0.958, 0.226]]}}, "values": {"formation_energy_eV_per_atom": 0.045, "energy_above_hull_meV_per_atom": 361, "cohesive_energy_eV_per_atom": 5.05, "band_gap_eV": 3.32, "gap_is_direct": false, "least_direct_gap_eV": 3.39, "density_g_per_cm3": 1.63, "volume_Å3_per_atom": 10.73, "magnetic_order": "none", "covalent_groups_of_non_metals_per_formula_unit": {"C13H9Cl2N5": 1}, "dimensions_of_bonding": 0, "is_polar": false, "nearest_neighbours_Å": {"H–N": 1.01, "C–H": 1.08, "N–N": 1.28, "C–N": 1.33, "C–C": 1.39, "C–Cl": 1.73}, "neighbours": {"C1 and C13": "2 C at 1.39 to 1.40 Å (120 to 121° apart) and 1 Cl at 1.73 Å", "C2, C3, C4, C6, C7, C8, C9 and C10": "1 H at 1.08 Å and 2 C at 1.39 to 1.40 Å (C–C–C 119 to 121°)", "C5 and C11": "2 C at 1.39 to 1.40 Å and 1 N at 1.40 to 1.41 Å", "C12": "3 N (1 at 1.33 and 2 at 1.35 Å)", "H1, H2, H3, H5, H6, H7, H8 and H9": "1 C at 1.08 Å", "H4": "1 N at 1.01 Å, with 1 Cl to the side at 2.51 Å (N–H···Cl 106°)", "N1": "1 H at 1.01 Å and 2 C at 1.35 and 1.40 Å (C–N–C 123°)", "N2 and N3": "2 N at 1.28 to 1.37 Å (106 to 112° apart)", "N4": "1 C at 1.33 Å and 1 N at 1.35 Å (C–N–N 106°)", "N5": "2 C at 1.35 and 1.41 Å and 1 N at 1.37 Å", "Cl1 and Cl2": "1 C at 1.73 Å"}, "lowest_mixture_of_other_formulas": [{"formula": "C", "share_of_atoms": 0.431}, {"formula": "NH4Cl", "space_group": "P-43m", "share_of_atoms": 0.414, "formation_energy_eV_per_atom": -0.706, "structure_is_from": "the Materials Project"}, {"formula": "C3H6N6", "space_group": "P2_1/c", "share_of_atoms": 0.086, "formation_energy_eV_per_atom": -0.23}, {"formula": "N2", "space_group": "P4_2/mnm", "share_of_atoms": 0.069, "formation_energy_eV_per_atom": -0.047, "structure_is_from": "the Materials Project"}], "energy_above_that_mixture_meV_per_atom": 361}, "measured": ["Measured at an unlisted temperature: a = 7.323 Å, b = 9.830 Å, c = 10.161 Å, α = 81.77°, β = 71.00° and γ = 76.86° (Yella et al., Organic & biomolecular chemistry, 2011; COD 7151806). The relaxed volume is 7.4% smaller. In the measured cell, the relaxed fractional coordinates put every atom but H within 0.16 Å of its measured place, and every H within 0.36 Å. A measured place of H is often rough, above all where it was found with X-rays, which hardly see H and put it too near the atom that it is bonded to."], "notes_on_the_results": {"notes": ["DFT reaches this structure both by itself and after a learned potential has taken the relaxation's first steps. No distortion of lower symmetry was looked for, except any that an order of spins or orbitals brings, so the crystal may be unstable against one.", "Its volume ends 7% smaller than in the measured structure from which it began. The calculation leaves out thermal and zero-point expansion.", "The strongest bonds, judged by their lengths, form separate C₁₃H₉N₅Cl₂ groups, and the shortest contact between those is H–H at 2.20 Å. Between atoms other than H it is N–Cl at 3.14 Å.", "No moments survive from a start with parallel spins.", "The band gap is indirect, from Γ to the zone-boundary point k = (0.5, 0, 0). The least direct gap lies at the zone-boundary point k = (0.5, 0, 0.5). Here k is in the reciprocal axes of the conventional cell."]}, "run_times": {"relaxation_and_ground_state": ["The learned potential PET-MAD, first guess at the structure, which DFT may not use (58 atoms): 51 s on 4 vCPUs (AMD EPYC).", "r²SCAN+rVV10 single point, 2 runs (58 atoms, 18 k-points, spin-polarised): 11 to 30 s each on 16 vCPUs.", "r²SCAN+rVV10 relaxation, 4 runs (58 atoms): from 11 s (18 k-points, 2 steps) to 44 s (18 k-points, 15 steps) on 16 vCPUs (AMD EPYC), summing to 1.9 min.", "r²SCAN+rVV10 single point with band energies, 2 runs (58 atoms, 18 k-points): 19 s (bands at 51 k-points) and 33 s (bands at 77 k-points) on 16 vCPUs (AMD EPYC).", "Together these used 58 vCPU-minutes."]}}